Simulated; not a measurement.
{"formula": "TlSbF6", "space_group": "R-3m", "property": "effective masses", "method": {"name": "r²SCAN without spin–orbit coupling or phonons, as the bare bands' conductivity masses, averaged over each edge's carriers at 300 K", "program": "The DFT code and BoltzTraP2 26.3.1", "known_error": "We have no test on bands as narrow as its holes', whose masses depend strongly on the functional, and whose real carriers often hop as small polarons, while in our tests the electrons' masses of 12 semiconductors were 8% off HSE06's."}, "notes": ["A carrier's mass is the harmonic mean over directions.", "The distance to the next band is the least at one k-point, among the states within 0.1 eV of the edge.", "Spin–orbit coupling on its heavy atoms can change the masses markedly.", "Coordinates of k are in the reciprocal axes of the conventional cell.", "The remaining notes are on the crystal's structure and ground state.", "A real form can lie above another if it is made at high pressure or temperature. DFT can also misrank two forms, as r²SCAN puts rutile above anatase, and hcp Co above bcc.", "Without spin–orbit coupling, the gap in r²SCAN of a halide of Tl or Pb is typically about 10% too narrow."], "caution": "The crystal's structure or ground state is in some doubt; see the notes after the results.", "values": {"electron_mass_mₑ": 0.98, "electron_masses_by_direction_mₑ": {"in the ab plane": 0.88, "along c": 1.3}, "electron_density_of_states_mass_mₑ": 2.0, "effective_density_of_conduction_states_at_300_K_per_cm3": 7.3e+19, "conduction_bottom_at": "zone-boundary point k = (0.5, 0, 0.5)", "distance_to_the_next_conduction_band_eV": 2.57, "hole_mass_mₑ": 3.2, "hole_masses_by_direction_mₑ": {"in the ab plane": 2.7, "along c": 5.0}, "hole_density_of_states_mass_mₑ": 11, "effective_density_of_valence_states_at_300_K_per_cm3": 9.5e+20, "valence_top_at": "near k = (0, 0.59, 0.64)", "distance_to_the_next_valence_band_eV": 1.45}, "structure": {"cell": {"a": 7.754, "c": 7.717}, "sites": [["Tl", "3a", 0, 0, 0], ["Sb", "3b", 0, 0, 0.5], ["F", "18h", 0.114, 0.886, 0.6451]], "relaxed_in": "r²SCAN", "starting_structure": "a calculated one from the Materials Project"}, "ground_state": {"method": "r²SCAN", "program": "dft", "energy_above_hull_meV_per_atom": 6, "magnetic_order": "none"}, "notes_on_the_results": {"notes": ["The remaining notes are on the crystal's structure and ground state.", "The crystal lies 6 meV per atom above another structure of this formula, one built by analogy with a form of TlAsF₆, in space group R-3."]}, "run_times": {"this_property": ["r²SCAN single point with band energies, 2 runs (8 atoms, 80 k-points): 5 s (bands at 60 k-points) and 5 s (bands at 1 k-point) on 4 vCPUs (AMD EPYC).", "r²SCAN single point with band energies, 4 runs (8 atoms, 80 k-points): from 6 s (bands at 320 k-points) to 8 s (bands at 258 k-points) on 16 vCPUs (AMD EPYC), summing to 29 s.", "BoltzTraP2, band interpolation and Boltzmann transport (8 atoms, 2 bands, 558 irreducible k-points): 5 s on 4 vCPUs (AMD EPYC).", "Together these used 8.7 vCPU-minutes."]}}